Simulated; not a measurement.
{"formula": "Nd3VO4Se3", "space_group": "Pm", "property": "band gap", "method": {"name": "HSE06, without phonons or spin–orbit coupling", "program": "our DFT code", "known_error": "In our tests on seven magnetic oxides of Ti or V, HSE06's gap was 0.9 to 2.2 eV wider than the measured one."}, "notes": ["The least direct gap is taken within one spin.", "Real 4f levels can lie within the gap, and absorb light below it.", "HSE06 can hold up moments and open a false gap in a compound that is really a metal, as many with one d electron or a mixed valence are.", "Coordinates of k are in the reciprocal axes of the conventional cell.", "The remaining notes are on the crystal's structure and ground state.", "Nd is calculated as trivalent, with its 4f electrons held in the core, so their moment and levels are left out. Its PAW file is pslibrary's, regenerated with an added f projector that was set by agreement with VASP.", "r²SCAN can choose the wrong magnetic order, or give one to a crystal that really has none."], "caution": "The crystal's structure or ground state is in some doubt; see the notes after the results.", "values": {"band_gap_eV": 1.93, "gap_type": "indirect", "valence_top_at": "Γ", "conduction_bottom_at": "zone-boundary point k = (0.5, 0, 0)", "least_direct_gap_eV": 2.25, "least_direct_gap_at": "zone-boundary point k = (0, 0.5, 0.5)"}, "structure": {"cell": {"a": 4.048, "b": 8.251, "c": 6.637, "beta": 106.63}, "sites": [["Nd", "1a", 0, 0, 0], ["Nd", "2c", 0.3351, 0.2635, 0.6563], ["V", "1b", 0.9855, 0.5, 0.9497], ["O", "1a", 0.4035, 0, 0.802], ["O", "1b", 0.4187, 0.5, 0.8595], ["O", "2c", 0.9217, 0.2741, 0.8444], ["Se", "1b", 0.9683, 0.5, 0.3217], ["Se", "2c", 0.6642, 0.1505, 0.3118]], "relaxed_in": "r²SCAN", "starting_structure": "a calculated one from the Open Quantum Materials Database"}, "ground_state": {"method": "r²SCAN", "program": "our DFT code", "energy_above_hull_meV_per_atom": 135, "band_gap_eV": 0.76, "magnetic_order_without_4f_moments": "ferromagnetic", "kind_of_order_is_decided_in_this_method": false}, "notes_on_the_results": {"notes": ["Both edges belong to the majority spin.", "The remaining notes are on the crystal's structure and ground state.", "The crystal's relaxation began in space group Amm2 with 11 atoms in the primitive cell, and didn't keep that symmetry.", "The magnetic order is undecided, since the lowest states are too close to rank with confidence."]}, "run_times": {"this_property": ["Our DFT code, HSE06 single point with band energies (11 atoms, 45 k-points, bands at 11 k-points, spin-polarised): 4.2 min on 16 vCPUs (AMD EPYC)."]}}